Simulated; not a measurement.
{"formula": "Y6Bi3Sb2Se", "space_group": "C2/m", "property": "optical response and colour of a metal", "method": {"name": "r²SCAN+rVV10", "program": "dft", "known_error": "In our tests on 21 metals, its reflectance near 633 nm missed the measured one by 4 percentage points in the median, but by 19 to 28 in copper, TiN and AuAl₂, and in an earlier test by 38 in VN."}, "notes": ["The spectrum is that of independent particles, without local fields or spin–orbit coupling. The free electrons' damping isn't calculated, but taken as 0.1 eV. The transitions between bands are smeared by 0.1 eV, and their lifetimes, which would smooth peaks and dips, are left out.", "A reflectance is a flat surface's at normal incidence, and the colour is that of its mirror reflection in daylight. They and ε are means over polarisations. The film is free-standing and has that mean ε, and the sunlight is AM1.5G. The sphere is far smaller than the wavelength, and a value for a range is a mean over photon energy.", "The lowest plasmon is taken as the first energy at which ε₁ rises through zero with an ε₂ under 2, or under 5 if that zero is sharp. The strongest peak of energy loss can lie far higher."], "values": {"unscreened_plasma_energy_of_free_electrons_eV": 3.04, "least_unscreened_plasma_energy_over_polarisations_eV": 2.98, "polarisation_of_plasmon_and_onset": "none, as they are those of the mean ε", "lowest_plasmon_eV": 0.73, "interband_onset_eV": null, "width_of_clear_window_above_plasmon_eV": 0.0, "reflectance_percent": {"450 nm": 39, "550 nm": 38, "633 nm": 39, "650 nm": 39}, "permittivity_at_633_nm": {"ε1": 9.8, "ε2": 12}, "interband_ε2": {"0.5 eV": 0.69, "0.75 eV": 1.5, "1 eV": 3.9, "1.25 eV": 8.0, "1.5 eV": 8.8, "2 eV": 11, "3 eV": 12, "5 eV": 9.6}, "colour_CIELAB": {"L*": 68, "a*": 1, "b*": 0, "C*": 1}, "sunlight_absorbed_by_an_opaque_piece_percent": 62, "daylight_through_a_10_nm_film_percent": 36, "width_of_hyperbolic_range_eV": 0.0, "absorption_of_a_small_sphere_in_water_um2_per_um3": {"400 to 700 nm": 11, "700 to 1350 nm": 4.3}, "mean_interband_ε2_from_800_to_2500_nm": 4.7}, "structure": {"cell": {"a": 19.02, "b": 4.363, "c": 8.733, "beta": 103.4}, "sites": [["Y", "4i", 0.1625, 0, 0.5845], ["Y", "4i", 0.1677, 0, 0.0804], ["Y", "4i", 0.4996, 0, 0.2567], ["Bi", "2a", 0, 0, 0], ["Bi", "4i", 0.3328, 0, 0.6651], ["Sb", "4i", 0.3346, 0, 0.1688], ["Se", "2c", 0, 0, 0.5]], "relaxed_in": "r²SCAN+rVV10", "starting_structure": "a calculated one from the Alexandria database"}, "ground_state": {"method": "r²SCAN+rVV10", "program": "dft", "energy_above_hull_meV_per_atom": 9, "magnetic_order": "none"}, "notes_on_the_results": {"notes": ["The free electrons' plasma energy is 3.04 eV (3.1 along b, 3.1 at 46° from c and 3.0 at 32° from a). With the transitions between bands, the lowest plasmon lies at 0.73 eV, where the mean ε₁ rises through zero and ε₂, with the free electrons' part, is 3.6. With such a loss a zero counts only if its width is under a fifth of its energy, and this one's width is 0.14 eV, which depends on the assumed damping.", "Up to 8 eV, the mean ε₂ of the transitions between bands has a local peak of 12 at 3.0 eV. It is already over 1 at 0.3 eV, the lowest energy that is looked at, so no onset is given. But it falls under 1 higher up. Counting only energies below 5 eV, it stays there longest from 0.43 eV, and that stretch ends at 0.69 eV. It is over 1 at the plasmon, so no clear window, in which it would stay under 1, opens there.", "Between 0.5 and 5 eV, a small sphere of it in water absorbs with its most prominent peak at 0.68 eV, where its cross-section for each volume is 19 μm² per μm³ and ε is −3.0 + 3.5i for the polarisation that absorbs most. By 5 eV that cross-section has risen further, to 52. The sphere's plasmon needs ε₁ near −3.5 and a small ε₂.", "From 4.77 eV to 4.87 eV, ε₁ is negative for one polarisation and positive for another. But to count as hyperbolic it has to be larger in size than ε₂ in both, and no such range is 0.05 eV wide. Within that stretch it comes nearest at 4.81 eV, where ε is −0.40 + 11i nearly perpendicular to the bc plane and 0.44 + 11i along b."]}, "run_times": {"this_property": ["r²SCAN+rVV10 single point with independent-particle optics (12 atoms, 200 k-points, 100-point k-mesh for the optics, 206 bands, k·p interpolation between the k-points): 84 s on 16 vCPUs (AMD EPYC)."]}}